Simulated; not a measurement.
{"formula": "Sr4Bi3", "space_group": "I-43d", "property": "electron–phonon coupling and superconductivity", "method": {"name": "Harmonic phonons and their coupling to the electrons by linear response in r²SCAN, without spin–orbit coupling, and then the isotropic Eliashberg equations, with an assumed μ* of 0.13, the conventional value (arXiv:cond-mat/9604124), which we take at the phonons' root mean square energy", "program": "dft", "known_error": "In our tests on 39 superconductors it gave 0.3 to 5.5 times the measured transition temperature, and typically 1.3 times, on 20 its λ was typically 1.5 times the value inferred from experiment, and a few metals that hardly superconduct, or don't, got transitions of up to 12 K."}, "notes": ["The mesh of phonons stands for a supercell 18 Å wide. The electrons' smearing of 0.4 eV, with which the phonons were calculated, can hide a weak charge-density wave. For the sums over the Fermi surface, the phonons and their coupling were interpolated onto a much denser mesh.", "Spin–orbit coupling is left out, which may matter with Bi.", "Our own script gets the gap at 0 K, which is Δ and not 2Δ, from the isotropic transition by Mitrović's fit, the coherence length from that gap, and the penetration depth from λ and the plasma energy, as means over directions for a crystal without defects.", "The remaining notes are on the crystal's structure and ground state.", "A real form can lie above another if it is made at high pressure or temperature. DFT can also misrank two forms, as r²SCAN puts rutile above anatase, and hcp Co above bcc."], "caution": "Some of these results are doubtful; see the notes after them.", "structure": {"cell": {"a": 10.104}, "sites": [["Sr", "16c", 0.0731, 0.0731, 0.0731], ["Bi", "12a", 0.375, 0, 0.25]], "relaxed_in": "r²SCAN+rVV10", "starting_structure": "a measured one from the Crystallography Open Database"}, "values": {"electron_phonon_coupling_lambda": 0.46, "lambda_by_the_element_that_moves": {"Sr": 0.2, "Bi": 0.26}, "three_lowest_branches_share_of_lambda_percent": 23, "most_strongly_coupled_share_of_the_zone_that_gives_half_of_lambda_percent": 48, "superconducting_temperature_K": 0.31, "superconducting_temperature_at_other_mu_star_K": {"0.10": 0.59, "0.16": 0.13}, "superconducting_temperature_anisotropic_K": 0.31, "superconducting_temperature_by_mcmillans_formula_K": 0.36, "superconducting_temperature_by_allen_and_dynes_formula_K": 0.37, "superconducting_gap_meV": 0.046, "london_penetration_depth_nm": 130, "coherence_length_nm": 710, "sommerfeld_coefficient_with_phonon_enhancement_mJ_per_K2_per_mol_of_formula_units": 21, "states_of_both_spins_at_fermi_level_per_eV_per_atom": 0.86, "plasma_energy_eV": 1.8, "root_mean_square_fermi_speed_1e6_m_per_s": 0.23, "coupling_weighted_logarithmic_mean_phonon_energy_meV": 6.8, "coupling_weighted_root_mean_square_phonon_energy_meV": 8.6, "lambda_times_mean_square_phonon_energy_meV2": 34, "phonon_energy_below_which_half_of_lambda_lies_meV": 6.6, "highest_phonon_energy_meV": 15}, "ground_state": {"method": "r²SCAN+rVV10", "program": "dft", "energy_above_hull_meV_per_atom": 22, "magnetic_order": "none"}, "notes_on_the_results": {"notes": ["The values aren't for the structure given, but for the one to which it relaxes again in r²SCAN without dispersion forces, where its volume is 2.0% larger.", "The density of states is averaged over much less than 0.1 eV, and a mean over that range differs from it.", "The anisotropic transition temperature is from equations that let the gap vary over the Fermi surface, and follow the density of states away from the Fermi level. At a quarter of that temperature, the middle 90% of the states at the Fermi level have gaps of 0.043 to 0.053 meV, a spread of 20% of their mean. With a transition under 1 K, that spread is unsure, and isn't among the values.", "With an eighth of the points on the mesh for the Fermi surface, λ comes out 1% higher, and the transition within 0.1 K. The full mesh's density of states is within 3% of the converged one. The phonons' own mesh wasn't refined.", "The remaining notes are on the crystal's structure and ground state.", "The crystal lies 22 meV per atom above another structure of this formula, one built by analogy with a form of Sr₄As₃, in space group Pbam.", "Spin–orbit coupling takes the ground state's density of states at the Fermi level from 0.81 to 0.40 per eV per atom. So large a change may come from a sharp peak, and is then unreliable."]}, "run_times": {"this_property": ["r²SCAN single point (14 atoms, 3×3×3 k-mesh): 24 s on 4 vCPUs (Intel Xeon).", "r²SCAN relaxation, 2 runs (14 atoms): 14 s (6×6×6 k-mesh, 2 steps) and 15 s (5×5×5 k-mesh, 4 steps) on 16 vCPUs (Intel Xeon).", "r²SCAN DFPT electron–phonon coupling with its ground state, Boltzmann resistivity and Eliashberg equations (14 atoms, 4×4×4 k-mesh, 2×2×2 q-mesh, 10×10×10 fine k- and q-mesh): 16 min on 60 vCPUs (Intel Xeon).", "Together these used 16 vCPU-hours."]}}